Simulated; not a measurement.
{"formula": "CdCO3", "space_group": "R-3c", "property": "relaxed structure and ground state", "method": {"name": "AM05", "program": "VASP 6.6.1", "in_general": "The crystal is relaxed with density functional theory in VASP, a plane-wave PAW code, using AM05, a GGA functional, with spin. DFT starts from a learned potential's guess (PET-MAD or PET-OMat) where that lies near the starting structure, and from the starting structure too where the guess goes far. A few collinear magnetic orders are tried wherever a moment survives, and the relaxation keeps the starting symmetry unless such an order lowers it. All this is at 0 K, for perfectly ordered crystals, without zero-point energy, spin–orbit coupling, a Hubbard U or long-range dispersion forces. VASP gives the energies, forces and stresses, and our own optimiser moves the atoms and the cell, with the stress corrected for the finite cutoff."}, "values": {"volume_Å3_per_atom": 11.56, "density_g_per_cm3": 4.95, "band_gap_eV": 2.83, "least_direct_gap_eV": 3.8, "magnetic_order": "none"}, "structure": {"cell": {"a": 4.948, "c": 16.358}, "sites": [["Cd", "6b", 0, 0, 0], ["C", "6a", 0, 0, 0.25], ["O", "18e", 0.2608, 0, 0.25]], "relaxed_in": "AM05", "starting_structure": "a measured one from the Crystallography Open Database", "before_relaxation": {"space_group": "R-3c", "cell": {"a": 4.92, "c": 16.298}, "sites": [["Cd", "6b", 0, 0, 0], ["C", "6a", 0, 0, 0.25], ["O", "18e", 0.2614, 0, 0.25]]}}, "measured": ["Measured at an unlisted temperature: a = 4.920 Å and c = 16.298 Å (American Mineralogist 46, 1283, 1961; COD 9000100). The relaxed volume is 1.5% larger. In the measured cell, the relaxed fractional coordinates put every atom within 0.01 Å of its measured place."], "notes_on_the_results": {"notes": ["Relaxed CdCO₃: space group R-3c, 10 atoms in the primitive cell, 11.56 Å³ per atom, 4.95 g/cm³", "Neighbours: Cd has 6 O at 2.30 Å [CdO₆ octahedron]. C has 3 O at 1.29 Å. O has 1 C at 1.29 Å and 2 Cd at 2.30 Å. The shortest Cd–Cd distance is 3.95 Å.", "Elemental C couldn't be calculated in AM05, so there is no formation energy.", "Elemental O couldn't be calculated in AM05, so there is no formation energy.", "Magnetism: no moments survive from a start with parallel spins.", "Band gap (AM05): 2.83 eV, indirect, from the zone-boundary point k = (0, 0.5, 1) to Γ. The least direct gap is 3.80 eV, at Γ. Here k is in the reciprocal axes of the conventional cell."]}, "run_times": {"this_calculation": ["VASP, AM05 single point, 2 runs (10 atoms): 26 s (50 k-points, spin-polarised, light settings) and 37 s (196 k-points) on 16 vCPUs.", "The learned potential PET-OMat, finite-difference Hessian to precondition DFT's relaxation (10 atoms): 5 s on 4 vCPUs (AMD EPYC).", "VASP, AM05 relaxation (10 atoms, 50 k-points, 3 steps): 43 s on 16 vCPUs (Intel Xeon).", "VASP, AM05 single point with band energies (10 atoms, 108 k-points, bands at 130 k-points): 70 s on 16 vCPUs (Intel Xeon).", "Together these used 47 vCPU-minutes."]}}